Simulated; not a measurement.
{"formula": "TlDyCdCl6", "space_group": "P-31c", "property": "electric field gradients and quadrupole couplings", "method": {"name": "r²SCAN+rVV10", "program": "our DFT code", "known_error": "In our tests on 74 crystals, 83 quadrupole couplings of various elements lay typically 10% from the measured ones, and within 25% four times in five, though small ones can be far off."}, "notes": ["The gradients are for atoms at rest. Vzz is the tensor's principal value of largest size. A coupling is the size of eQVzz/h, for the isotope's tabulated quadrupole moment Q (Stone, IAEA, INDC(NDS)-0833, 2021).", "Spin–orbit coupling is left out, which can move the gradients at and beside Tl. In our tests it moved some heavy elements' by next to nothing, and Bi's in Bi₂Se₃ by over half.", "We haven't compared a gradient at Tl with measurement, so the known error doesn't cover it.", "Any hyperfine field from the 4f moments of Dy is left out.", "The remaining notes are on the crystal's structure and ground state.", "Dy is calculated as trivalent, with its 4f electrons held in the core, so their moment and levels are left out. Its PAW file is pslibrary's, regenerated with an added f projector that was set by agreement with VASP.", "The gap in r²SCAN+rVV10 is usually too narrow, but the 4f levels that are left out, above all Pr's and Tb's, can really lie inside a wide gap, and make the real one narrower still.", "The ground state's values with spin–orbit coupling are our DFT code's without it, plus the changes that VASP finds in r²SCAN, since our DFT code can't add it with our PAW files that hold 4f electrons in the core."], "structure": {"cell": {"a": 6.866, "c": 13.315}, "sites": [["Tl", "2b", 0, 0, 0], ["Dy", "2c", "1/3", "2/3", 0.25], ["Cd", "2d", "2/3", "1/3", 0.25], ["Cl", "12i", -0.0008, 0.3762, 0.136]], "relaxed_in": "r²SCAN+rVV10", "starting_structure": "a calculated one from the Alexandria database"}, "values": {"sites": {"Tl": {"Vzz_1e21_V_per_m2": -0.67, "asymmetry": 0.0}, "Dy": {"Vzz_1e21_V_per_m2": null}, "Cd": {"Vzz_1e21_V_per_m2": -0.22, "asymmetry": 0.0}, "Cl": {"Vzz_1e21_V_per_m2": -5.35, "asymmetry": 0.68, "Vzz_axis": "at 87° to its shortest bond (to Cd)", "isotope": "35Cl", "quadrupole_coupling_size_MHz": 10.6, "highest_NQR_line_MHz": 5.68}}}, "ground_state": {"method": "r²SCAN+rVV10", "program": "our DFT code", "energy_above_hull_meV_per_atom": 39, "magnetic_order_without_4f_moments": "none"}, "notes_on_the_results": {"notes": ["In 10²¹ V/m², Vzz comes out as −0.06 (asymmetry 0.00) at Dy. That isn't given as a value, since the 4f electrons are frozen as a round shell, which leaves out their own gradient.", "By Löwdin's projections, Cl's p orbital along the axis of Vzz holds 1.90 electrons, and the two across it 1.81 each on average. These counts move charge from anions to cations, so they compare only between sites with like neighbours, and to about 0.03 electron. In our tests an imbalance of under 0.2 electron followed the gradient poorly."]}, "run_times": {"this_property": ["Our DFT code, r²SCAN+rVV10 single point with electric field gradients (18 atoms, 75 k-points): 42 s on 4 vCPUs (Intel Xeon).", "Our DFT code, r²SCAN+rVV10 single point (18 atoms, 75 k-points): 48 s on 4 vCPUs (Intel Xeon).", "Together these used 6.0 vCPU-minutes."]}}